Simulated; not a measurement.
{"formula": "Mg6Pd5Cu", "space_group": "Immm", "property": "Bader charges", "method": {"name": "r²SCAN, with Bader's analysis of the density", "program": "our DFT code", "known_error": "In our tests on over 100 crystals, our DFT code's and VASP's mean charges of an element differed by 0.01 e in the median, and by about 0.3 e at most, in perchlorates, where our DFT code's match a calculation with all the electrons."}, "notes": ["Sites are numbered by element in the order of the structure's list, and are given only where an element's atoms differ by 0.05 e or more.", "A Bader charge is not an oxidation state: in a salt it's usually smaller, and in an alloy it also counts how the atoms share the space.", "Our own script averages the atoms' charges, and gives any maximum of the density on a bond between two like atoms of a non-metal or metalloid to those atoms.", "Electrons between the atoms, as in an electride, count as an atom's unless the density has a maximum there."], "structure": {"cell": {"a": 4.477, "b": 6.247, "c": 13.432}, "sites": [["Mg", "4g", 0, 0.2495, 0], ["Mg", "8l", 0, 0.2503, 0.333], ["Pd", "2b", 0, 0.5, 0.5], ["Pd", "4i", 0, 0, 0.1661], ["Pd", "4j", 0.5, 0, 0.335], ["Cu", "2c", 0.5, 0.5, 0]], "relaxed_in": "r²SCAN", "starting_structure": "a calculated one from the Alexandria database"}, "values": {"mean_charges_e": {"Mg": 1.58, "Pd": -1.68, "Cu": -1.09}, "charges_of_unlike_sites_e": {"Pd1": -1.72, "Pd2": -1.61, "Pd3": -1.73}, "mean_basin_volumes_Å3": {"Mg": 5.6, "Pd": 26.5, "Cu": 21.7}}, "ground_state": {"method": "r²SCAN", "program": "our DFT code", "energy_above_hull_meV_per_atom": 14, "magnetic_order": "none"}, "notes_on_the_results": {"notes": ["The remaining notes are on the crystal's structure and ground state.", "The crystal's relaxation began in space group C2/m with 12 atoms in the primitive cell, and ended within 0.03 Å of the higher symmetry of space group Immm."]}, "run_times": {"this_property": ["Our DFT code, r²SCAN single point with Bader charges (12 atoms, 480 k-points): 21 s on 16 vCPUs (AMD EPYC)."]}}